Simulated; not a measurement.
{"material": "amorphous Sr₀.₆Si₀.₄O₁.₄ on GaN", "family": "amorphous insulators on GaN and silicon carbide", "design": {"channel": "GaN", "host": "Sr", "guest": "Si", "share": 0.4, "nitrogen": 0}, "what": "one periodic stack of amorphous Sr₀.₆Si₀.₄O₁.₄ and GaN(0001), with two interfaces", "formula": "Ga120Sr28H18N120O75Si19", "method": "Quenched from the melt with the learned potential PET-MAD, and partly relaxed in r²SCAN with the channel's inner planes held. The barriers use this stack's line-up, HSE06 edges for the channel, and dielectric-dependent PBE0 edges for the vibrating glass. The channel is two mirrored halves, whose backs are capped with hydrogen and face each other across a gap.", "check_against_measurements": {"summary": "Barriers for holes were compared with 18 photoemission values from three groups, mostly of simple oxides on GaN. A change of insulator within one group's values was 0.63 eV off, against 1.03 eV for predicting no change, but among the metal oxides alone it was hardly better than predicting no change. Barriers for electrons failed the same check (1.6 eV off, no better than no change), and oxynitrides, the interface's own dipole and the other properties are unchecked.", "properties": {"barrier for holes": {"bar": "missed, with an error in a change of 0.63 eV, where 0.5 was allowed and predicting no change gives 1.03", "least_change_taken_as_resolved": "0.65 eV"}}, "failed": {"barrier for electrons": "an error in a change of 1.63 eV, against a bar of 0.50 and 1.60 for predicting no change"}}, "known_limit": "Against 12 measured cases on GaN and SiC, ten of this method's conduction edges were within about 0.8 eV, as often high as low. MgO's was about 3 eV too low, and that of an oxide of Al and Ti 1.5 eV too high. So a change in the barrier for electrons between insulators was no better than predicting none.", "caveats": ["By our own rule, a cell is partly crystallised if its cations' strongest Bragg peak is over half a perfect crystal's. Glassy ones have 0.15 to 0.4 of it, and some lie between.", "The hybrid's gaps of these glasses can miss those of real films by about 2 eV either way. Silica's is 9.9 eV against a measured 8.9 (Afanas'ev and Stesmans, 2000), and MgO's barriers on GaN are 2.3 eV for holes and 0.1 for electrons, against a measured 1.2 and 2.8 (Supardan and colleagues, 2019)."], "quench_ps": 13.8, "partly_crystallised": false, "strongest_bragg_peak_of_the_cations": 0.187, "barriers_ev": {"electrons": 2.521, "holes": 0.686}, "r2scan_gap_at_one_k_point_ev": 0.362, "largest_force_left_ev_angstrom": 0.624, "structure_from_learned_potential": {"lattice_angstrom": [[9.567, 5.524, 0.0], [-9.567, 5.524, 0.0], [0.0, 0.0, 49.702]], "sites_fractional": [["Ga", 0.0004, 0.5, 0.5667], ["Ga", 0.1712, 0.8312, 0.5677], ["Ga", 0.9993, 0.9982, 0.5653], ["Ga", 0.1612, 0.3315, 0.5678], ["Ga", 0.3379, 0.6689, 0.5648], ["Ga", 0.3334, 0.1721, 0.5697], ["Ga", 0.5017, 0.5001, 0.5551], ["Ga", 0.666, 0.836, 0.5623], ["Ga", 0.4983, 0.0016, 0.5647], ["Ga", 0.6697, 0.3317, 0.5662], ["Ga", 0.8362, 0.6682, 0.5653], ["Ga", 0.8326, 0.1672, 0.5639], ["N", 0.1688, 0.6649, 0.5521], ["N", 0.3331, 0.0053, 0.5533], ["N", 0.1651, 0.1668, 0.5535], ["N", 0.3312, 0.4959, 0.5514], ["N", 0.5013, 0.8375, 0.5509], ["N", 0.5029, 0.332, 0.5525], ["N", 0.6697, 0.6688, 0.5506], ["N", 0.8357, 0.0018, 0.5512], ["N", 0.666, 0.1675, 0.5511], ["N", 0.8312, 0.5004, 0.5527], ["N", 0.0028, 0.8328, 0.5526], ["N", 0.9993, 0.3337, 0.5521], ["Ga", 0.1663, 0.6667, 0.5131], ["Ga", 0.3325, 0.0005, 0.5137], ["Ga", 0.1669, 0.1671, 0.5138], ["Ga", 0.3296, 0.4992, 0.5117], ["Ga", 0.4995, 0.8342, 0.512], ["Ga", 0.5, 0.329, 0.5121], ["Ga", 0.6698, 0.6691, 0.511], ["Ga", 0.835, 0.0014, 0.5121], ["Ga", 0.6665, 0.1664, 0.5123], ["Ga", 0.8333, 0.4998, 0.5131], ["Ga", 0.0015, 0.8337, 0.5131], ["Ga", 0.0003, 0.3339, 0.513], ["N", 0.0, 0.5, 0.4994], ["N", 0.1667, 0.8333, 0.4994], ["N", 0.0, 0.0, 0.4994], ["N", 0.1667, 0.3333, 0.4994], ["N", 0.3333, 0.6667, 0.4994], ["N", 0.3333, 0.1667, 0.4994], ["N", 0.5, 0.5, 0.4994], ["N", 0.6667, 0.8333, 0.4994], ["N", 0.5, 0.0, 0.4994], ["N", 0.6667, 0.3333, 0.4994], ["N", 0.8333, 0.6667, 0.4994], ["N", 0.8333, 0.1667, 0.4994], ["Ga", 0.0, 0.5, 0.46], ["Ga", 0.1667, 0.8333, 0.46], ["Ga", 0.0, 0.0, 0.46], ["Ga", 0.1667, 0.3333, 0.46], ["Ga", 0.3333, 0.6667, 0.46], ["Ga", 0.3333, 0.1667, 0.46], ["Ga", 0.5, 0.5, 0.46], ["Ga", 0.6667, 0.8333, 0.46], ["Ga", 0.5, 0.0, 0.46], ["Ga", 0.6667, 0.3333, 0.46], ["Ga", 0.8333, 0.6667, 0.46], ["Ga", 0.8333, 0.1667, 0.46], ["N", 0.1667, 0.6667, 0.4471], ["N", 0.3333, 1.0, 0.4471], ["N", 0.1667, 0.1667, 0.4471], ["N", 0.3333, 0.5, 0.4471], ["N", 0.5, 0.8333, 0.4471], ["N", 0.5, 0.3333, 0.4471], ["N", 0.6667, 0.6667, 0.4471], ["N", 0.8333, 1.0, 0.4471], ["N", 0.6667, 0.1667, 0.4471], ["N", 0.8333, 0.5, 0.4471], ["N", 0.0, 0.8333, 0.4471], ["N", 1.0, 0.3333, 0.4471], ["Ga", 0.1667, 0.6667, 0.4078], ["Ga", 0.3333, 1.0, 0.4078], ["Ga", 0.1667, 0.1667, 0.4078], ["Ga", 0.3333, 0.5, 0.4078], ["Ga", 0.5, 0.8333, 0.4078], ["Ga", 0.5, 0.3333, 0.4078], ["Ga", 0.6667, 0.6667, 0.4078], ["Ga", 0.8333, 1.0, 0.4078], ["Ga", 0.6667, 0.1667, 0.4078], ["Ga", 0.8333, 0.5, 0.4078], ["Ga", 0.0, 0.8333, 0.4078], ["Ga", 1.0, 0.3333, 0.4078], ["N", 0.0, 0.5, 0.3949], ["N", 0.1667, 0.8333, 0.3949], ["N", 0.0, 0.0, 0.3949], ["N", 0.1667, 0.3333, 0.3949], ["N", 0.3333, 0.6667, 0.3949], ["N", 0.3333, 0.1667, 0.3949], ["N", 0.5, 0.5, 0.3949], ["N", 0.6667, 0.8333, 0.3949], ["N", 0.5, 0.0, 0.3949], ["N", 0.6667, 0.3333, 0.3949], ["N", 0.8333, 0.6667, 0.3949], ["N", 0.8333, 0.1667, 0.3949], ["Ga", 0.0, 0.5, 0.3555], ["Ga", 0.1667, 0.8333, 0.3555], ["Ga", 0.0, 0.0, 0.3555], ["Ga", 0.1667, 0.3333, 0.3555], ["Ga", 0.3333, 0.6667, 0.3555], ["Ga", 0.3333, 0.1667, 0.3555], ["Ga", 0.5, 0.5, 0.3555], ["Ga", 0.6667, 0.8333, 0.3555], ["Ga", 0.5, 0.0, 0.3555], ["Ga", 0.6667, 0.3333, 0.3555], ["Ga", 0.8333, 0.6667, 0.3555], ["Ga", 0.8333, 0.1667, 0.3555], ["N", 0.1667, 0.6667, 0.3426], ["N", 0.3333, 1.0, 0.3426], ["N", 0.1667, 0.1667, 0.3426], ["N", 0.3333, 0.5, 0.3426], ["N", 0.5, 0.8333, 0.3426], ["N", 0.5, 0.3333, 0.3426], ["N", 0.6667, 0.6667, 0.3426], ["N", 0.8333, 1.0, 0.3426], ["N", 0.6667, 0.1667, 0.3426], ["N", 0.8333, 0.5, 0.3426], ["N", 0.0, 0.8333, 0.3426], ["N", 1.0, 0.3333, 0.3426], ["H", 0.3333, 1.0, 0.3221], ["H", 0.1667, 0.1667, 0.3221], ["H", 0.3333, 0.5, 0.3221], ["H", 0.5, 0.8333, 0.3221], ["H", 0.6667, 0.6667, 0.3221], ["H", 0.6667, 0.1667, 0.3221], ["H", 0.8333, 0.5, 0.3221], ["H", 0.0, 0.8333, 0.3221], ["H", 1.0, 0.3333, 0.3221], ["Ga", 0.003, 0.4984, 0.0003], ["Ga", 0.1603, 0.8285, 0.9997], ["Ga", 0.0021, 0.9976, 0.0005], ["Ga", 0.1695, 0.3289, 0.9994], ["Ga", 0.3374, 0.6733, 0.0001], ["Ga", 0.3337, 0.1588, 0.9976], ["Ga", 0.4975, 0.4967, 0.0077], ["Ga", 0.6688, 0.8353, 0.0024], ["Ga", 0.5017, 0.001, 0.0011], ["Ga", 0.6702, 0.3362, 0.9988], ["Ga", 0.8352, 0.6656, 0.0017], ["Ga", 0.8396, 0.1695, 0.999], ["N", 0.1682, 0.6659, 0.0125], ["N", 0.331, 0.9929, 0.0128], ["N", 0.1713, 0.163, 0.0126], ["N", 0.3329, 0.5028, 0.0126], ["N", 0.5023, 0.8361, 0.0144], ["N", 0.4989, 0.3294, 0.0124], ["N", 0.6654, 0.6646, 0.0137], ["N", 0.8366, 0.0024, 0.0127], ["N", 0.6701, 0.169, 0.0117], ["N", 0.8361, 0.4992, 0.0131], ["N", 0.999, 0.8319, 0.0148], ["N", 0.0056, 0.3327, 0.0132], ["Ga", 0.1666, 0.667, 0.052], ["Ga", 0.3323, 0.9985, 0.052], ["Ga", 0.1676, 0.1659, 0.0518], ["Ga", 0.3309, 0.5004, 0.0529], ["Ga", 0.4998, 0.8338, 0.053], ["Ga", 0.4996, 0.33, 0.0527], ["Ga", 0.6684, 0.6681, 0.0535], ["Ga", 0.8349, 0.0015, 0.0522], ["Ga", 0.6678, 0.1671, 0.0518], ["Ga", 0.834, 0.4998, 0.0523], ["Ga", 0.0007, 0.8338, 0.053], ["Ga", 0.0007, 0.3331, 0.0521], ["N", 0.0, 0.5, 0.0651], ["N", 0.1667, 0.8333, 0.0651], ["N", 0.0, 0.0, 0.0651], ["N", 0.1667, 0.3333, 0.0651], ["N", 0.3333, 0.6667, 0.0651], ["N", 0.3333, 0.1667, 0.0651], ["N", 0.5, 0.5, 0.0651], ["N", 0.6667, 0.8333, 0.0651], ["N", 0.5, 0.0, 0.0651], ["N", 0.6667, 0.3333, 0.0651], ["N", 0.8333, 0.6667, 0.0651], ["N", 0.8333, 0.1667, 0.0651], ["Ga", 0.0, 0.5, 0.1045], ["Ga", 0.1667, 0.8333, 0.1045], ["Ga", 0.0, 0.0, 0.1045], ["Ga", 0.1667, 0.3333, 0.1045], ["Ga", 0.3333, 0.6667, 0.1045], ["Ga", 0.3333, 0.1667, 0.1045], ["Ga", 0.5, 0.5, 0.1045], ["Ga", 0.6667, 0.8333, 0.1045], ["Ga", 0.5, 0.0, 0.1045], ["Ga", 0.6667, 0.3333, 0.1045], ["Ga", 0.8333, 0.6667, 0.1045], ["Ga", 0.8333, 0.1667, 0.1045], ["N", 0.1667, 0.6667, 0.1174], ["N", 0.3333, 1.0, 0.1174], ["N", 0.1667, 0.1667, 0.1174], ["N", 0.3333, 0.5, 0.1174], ["N", 0.5, 0.8333, 0.1174], ["N", 0.5, 0.3333, 0.1174], ["N", 0.6667, 0.6667, 0.1174], ["N", 0.8333, 1.0, 0.1174], ["N", 0.6667, 0.1667, 0.1174], ["N", 0.8333, 0.5, 0.1174], ["N", 0.0, 0.8333, 0.1174], ["N", 1.0, 0.3333, 0.1174], ["Ga", 0.1667, 0.6667, 0.1568], ["Ga", 0.3333, 1.0, 0.1568], ["Ga", 0.1667, 0.1667, 0.1568], ["Ga", 0.3333, 0.5, 0.1568], ["Ga", 0.5, 0.8333, 0.1568], ["Ga", 0.5, 0.3333, 0.1568], ["Ga", 0.6667, 0.6667, 0.1568], ["Ga", 0.8333, 1.0, 0.1568], ["Ga", 0.6667, 0.1667, 0.1568], ["Ga", 0.8333, 0.5, 0.1568], ["Ga", 0.0, 0.8333, 0.1568], ["Ga", 1.0, 0.3333, 0.1568], ["N", 0.0, 0.5, 0.1696], ["N", 0.1667, 0.8333, 0.1696], ["N", 0.0, 0.0, 0.1696], ["N", 0.1667, 0.3333, 0.1696], ["N", 0.3333, 0.6667, 0.1696], ["N", 0.3333, 0.1667, 0.1696], ["N", 0.5, 0.5, 0.1696], ["N", 0.6667, 0.8333, 0.1696], ["N", 0.5, 0.0, 0.1696], ["N", 0.6667, 0.3333, 0.1696], ["N", 0.8333, 0.6667, 0.1696], ["N", 0.8333, 0.1667, 0.1696], ["Ga", 0.0, 0.5, 0.209], ["Ga", 0.1667, 0.8333, 0.209], ["Ga", 0.0, 0.0, 0.209], ["Ga", 0.1667, 0.3333, 0.209], ["Ga", 0.3333, 0.6667, 0.209], ["Ga", 0.3333, 0.1667, 0.209], ["Ga", 0.5, 0.5, 0.209], ["Ga", 0.6667, 0.8333, 0.209], ["Ga", 0.5, 0.0, 0.209], ["Ga", 0.6667, 0.3333, 0.209], ["Ga", 0.8333, 0.6667, 0.209], ["Ga", 0.8333, 0.1667, 0.209], ["N", 0.1667, 0.6667, 0.2219], ["N", 0.3333, 1.0, 0.2219], ["N", 0.1667, 0.1667, 0.2219], ["N", 0.3333, 0.5, 0.2219], ["N", 0.5, 0.8333, 0.2219], ["N", 0.5, 0.3333, 0.2219], ["N", 0.6667, 0.6667, 0.2219], ["N", 0.8333, 1.0, 0.2219], ["N", 0.6667, 0.1667, 0.2219], ["N", 0.8333, 0.5, 0.2219], ["N", 0.0, 0.8333, 0.2219], ["N", 1.0, 0.3333, 0.2219], ["H", 0.3333, 1.0, 0.2424], ["H", 0.1667, 0.1667, 0.2424], ["H", 0.3333, 0.5, 0.2424], ["H", 0.5, 0.8333, 0.2424], ["H", 0.6667, 0.6667, 0.2424], ["H", 0.6667, 0.1667, 0.2424], ["H", 0.8333, 0.5, 0.2424], ["H", 0.0, 0.8333, 0.2424], ["H", 1.0, 0.3333, 0.2424], ["O", 0.8197, 0.686, 0.6031], ["Sr", 0.3618, 0.6424, 0.6977], ["O", 0.2417, 0.2933, 0.8203], ["O", 0.4752, 0.261, 0.8597], ["O", 0.8846, 0.9476, 0.8378], ["O", 0.492, 0.5136, 0.6986], ["O", 0.7444, 0.941, 0.8847], ["O", 0.3783, 0.6697, 0.5998], ["O", 0.0869, 0.8237, 0.713], ["O", 0.7909, 0.97, 0.7294], ["O", 0.7724, 0.647, 0.7125], ["O", 0.2125, 0.2299, 0.9131], ["O", 0.8969, 0.4157, 0.782], ["Si", 0.4321, 0.0611, 0.9412], ["Sr", 0.9616, 0.3625, 0.8681], ["Sr", 0.9613, 0.0597, 0.9192], ["O", 0.598, 0.4652, 0.8213], ["O", 0.337, 0.2097, 0.6052], ["Sr", 0.6801, 0.1676, 0.6927], ["O", 0.971, 0.4046, 0.6612], ["O", 0.3662, 0.7179, 0.9636], ["Sr", 0.1826, 0.6841, 0.9266], ["O", 0.1492, 0.4637, 0.7634], ["O", 0.8763, 0.1984, 0.9624], ["Sr", 0.5386, 0.8399, 0.6318], ["Sr", 0.6989, 0.1568, 0.7848], ["Si", 0.6675, 0.1588, 0.6134], ["Sr", 0.5976, 0.6214, 0.788], ["Sr", 0.8453, 0.5175, 0.6334], ["O", 0.2092, 0.3133, 0.9649], ["O", 0.3796, 0.6189, 0.6529], ["Si", 0.6084, 0.3467, 0.8392], ["Si", 0.2397, 0.4358, 0.8255], ["O", 0.1826, 0.8051, 0.7742], ["Si", 0.8371, 0.0338, 0.8573], ["O", 0.5843, 0.6908, 0.7386], ["O", 0.6522, 0.8762, 0.7768], ["Sr", 0.9151, 0.8703, 0.6864], ["O", 0.0839, 0.5909, 0.7018], ["Si", 0.8199, 0.8291, 0.6133], ["O", 0.6002, 0.6704, 0.8897], ["Sr", 0.1432, 0.0932, 0.849], ["O", 0.0733, 0.3543, 0.9263], ["Si", 0.0227, 0.3798, 0.7843], ["O", 0.7585, 0.1094, 0.8446], ["O", 0.1601, 0.3505, 0.6042], ["Sr", 0.244, 0.69, 0.8509], ["Si", 0.4834, 0.2751, 0.7353], ["O", 0.8305, 0.694, 0.9657], ["Sr", 0.0398, 0.2321, 0.7345], ["O", 0.1855, 0.0103, 0.8053], ["Sr", 0.3397, 0.7103, 0.7765], ["Sr", 0.9864, 0.206, 0.6348], ["O", 0.0422, 0.735, 0.6615], ["Sr", 0.5186, 0.0466, 0.8531], ["O", 0.1869, 0.8271, 0.6036], ["O", 0.1548, 0.396, 0.6975], ["O", 0.5918, 0.2259, 0.8179], ["O", 0.9537, 0.8183, 0.9206], ["Si", 0.5153, 0.8423, 0.9519], ["Sr", 0.3879, 0.2321, 0.7937], ["O", 0.1032, 0.7966, 0.964], ["O", 0.6728, 0.1363, 0.6457], ["Sr", 0.3029, 0.2835, 0.6879], ["Si", 0.9765, 0.8199, 0.9523], ["O", 0.8328, 0.3433, 0.9244], ["Si", 0.1279, 0.7499, 0.6887], ["O", 0.7633, 0.4235, 0.8538], ["O", 0.9989, 0.9696, 0.9641], ["O", 0.1003, 0.0992, 0.6677], ["O", 0.9825, 0.4999, 0.6024], ["O", 0.8382, 0.7116, 0.781], ["Si", 0.9474, 0.3439, 0.9452], ["O", 0.3164, 0.2255, 0.7387], ["O", 0.2342, 0.4611, 0.8578], ["Sr", 0.1821, 0.9996, 0.6296], ["O", 0.3795, 0.1289, 0.964], ["Si", 0.6851, 0.3439, 0.9312], ["O", 0.3651, 0.4957, 0.9272], ["O", 0.3323, 0.9315, 0.9239], ["O", 0.0605, 0.6033, 0.8852], ["O", 0.9673, 0.9694, 0.6035], ["Sr", 0.8629, 0.6347, 0.8837], ["Si", 0.2256, 0.3508, 0.9328], ["Sr", 0.39, 0.4735, 0.6185], ["O", 0.4724, 0.8188, 0.8708], ["O", 0.5186, 0.1876, 0.7574], ["O", 0.5196, 0.9911, 0.962], ["O", 0.56, 0.1853, 0.9244], ["Si", 0.1995, 0.8691, 0.805], ["O", 0.5273, 0.0205, 0.602], ["Si", 0.0245, 0.4246, 0.6919], ["O", 0.8051, 0.1567, 0.6011], ["Sr", 0.8737, 0.5708, 0.8118], ["Sr", 0.6164, 0.6205, 0.9362], ["O", 0.0883, 0.7612, 0.8273], ["Sr", 0.9365, 0.632, 0.7444], ["Sr", 0.3258, 0.9628, 0.7308], ["O", 0.5776, 0.4462, 0.7433], ["O", 0.086, 0.4245, 0.816], ["O", 0.5041, 0.2277, 0.7055], ["Sr", 0.9146, 0.9518, 0.7893], ["O", 0.3523, 0.895, 0.8161], ["O", 0.2971, 0.8315, 0.6869], ["Sr", 0.4127, 0.425, 0.8811], ["O", 0.5428, 0.829, 0.9209], ["O", 0.9518, 0.2093, 0.7804], ["Si", 0.6424, 0.8654, 0.7436], ["O", 0.7922, 0.8327, 0.6449], ["Sr", 0.1843, 0.6325, 0.6277], ["Si", 0.5842, 0.8075, 0.889], ["O", 0.6429, 0.8318, 0.966], ["O", 0.6868, 0.8272, 0.5988], ["O", 0.3646, 0.5755, 0.8115], ["O", 0.98, 0.1468, 0.8731], ["O", 0.0153, 0.4842, 0.9637], ["O", 0.6813, 0.3701, 0.9633], ["O", 0.5058, 0.8786, 0.7348], ["Si", 0.6121, 0.5758, 0.7205], ["O", 0.8999, 0.322, 0.7126], ["O", 0.671, 0.304, 0.6042], ["O", 0.678, 0.4636, 0.9147]]}, "structure_after_r2scan": {"lattice_angstrom": [[9.567, 5.524, 0.0], [-9.567, 5.524, 0.0], [0.0, 0.0, 49.702]], "sites_fractional": [["Ga", 0.9999, 0.5017, 0.5662], ["Ga", 0.1702, 0.8332, 0.5672], ["Ga", 0.9978, 0.9978, 0.5649], ["Ga", 0.1593, 0.3304, 0.5674], ["Ga", 0.3364, 0.6683, 0.5648], ["Ga", 0.3325, 0.1721, 0.5689], ["Ga", 0.5006, 0.5001, 0.5558], ["Ga", 0.6649, 0.8361, 0.5615], ["Ga", 0.4978, 0.0018, 0.5643], ["Ga", 0.6688, 0.3315, 0.5657], ["Ga", 0.8347, 0.6677, 0.5649], ["Ga", 0.8321, 0.1679, 0.5636], ["N", 0.1687, 0.6668, 0.5519], ["N", 0.3332, 0.006, 0.5528], ["N", 0.1636, 0.1661, 0.553], ["N", 0.3301, 0.4955, 0.5514], ["N", 0.4997, 0.837, 0.5507], ["N", 0.5026, 0.3326, 0.5522], ["N", 0.6683, 0.6683, 0.5503], ["N", 0.8351, 0.0026, 0.5509], ["N", 0.6656, 0.1677, 0.5508], ["N", 0.8299, 0.5003, 0.5523], ["N", 0.001, 0.8326, 0.5523], ["N", 0.9984, 0.3347, 0.5519], ["Ga", 0.1663, 0.667, 0.5132], ["Ga", 0.3325, 0.0006, 0.5136], ["Ga", 0.1665, 0.1669, 0.5137], ["Ga", 0.3296, 0.499, 0.5119], ["Ga", 0.4991, 0.8342, 0.512], ["Ga", 0.5001, 0.3295, 0.5122], ["Ga", 0.6694, 0.6685, 0.5111], ["Ga", 0.8351, 0.0017, 0.5121], ["Ga", 0.6664, 0.1665, 0.5122], ["Ga", 0.8331, 0.4998, 0.513], ["Ga", 0.0013, 0.8336, 0.5131], ["Ga", 0.0002, 0.3341, 0.513], ["N", 0.0, 0.5, 0.4994], ["N", 0.1667, 0.8333, 0.4994], ["N", 0.0, 0.0, 0.4994], ["N", 0.1667, 0.3333, 0.4994], ["N", 0.3333, 0.6667, 0.4994], ["N", 0.3333, 0.1667, 0.4994], ["N", 0.5, 0.5, 0.4994], ["N", 0.6667, 0.8333, 0.4994], ["N", 0.5, 0.0, 0.4994], ["N", 0.6667, 0.3333, 0.4994], ["N", 0.8333, 0.6667, 0.4994], ["N", 0.8333, 0.1667, 0.4994], ["Ga", 0.0, 0.5, 0.46], ["Ga", 0.1667, 0.8333, 0.46], ["Ga", 0.0, 0.0, 0.46], ["Ga", 0.1667, 0.3333, 0.46], ["Ga", 0.3333, 0.6667, 0.46], ["Ga", 0.3333, 0.1667, 0.46], ["Ga", 0.5, 0.5, 0.46], ["Ga", 0.6667, 0.8333, 0.46], ["Ga", 0.5, 0.0, 0.46], ["Ga", 0.6667, 0.3333, 0.46], ["Ga", 0.8333, 0.6667, 0.46], ["Ga", 0.8333, 0.1667, 0.46], ["N", 0.1667, 0.6667, 0.4471], ["N", 0.3333, 1.0, 0.4471], ["N", 0.1667, 0.1667, 0.4471], ["N", 0.3333, 0.5, 0.4471], ["N", 0.5, 0.8333, 0.4471], ["N", 0.5, 0.3333, 0.4471], ["N", 0.6667, 0.6667, 0.4471], ["N", 0.8333, 1.0, 0.4471], ["N", 0.6667, 0.1667, 0.4471], ["N", 0.8333, 0.5, 0.4471], ["N", 0.0, 0.8333, 0.4471], ["N", 1.0, 0.3333, 0.4471], ["Ga", 0.1667, 0.6667, 0.4078], ["Ga", 0.3333, 1.0, 0.4078], ["Ga", 0.1667, 0.1667, 0.4078], ["Ga", 0.3333, 0.5, 0.4078], ["Ga", 0.5, 0.8333, 0.4078], ["Ga", 0.5, 0.3333, 0.4078], ["Ga", 0.6667, 0.6667, 0.4078], ["Ga", 0.8333, 1.0, 0.4078], ["Ga", 0.6667, 0.1667, 0.4078], ["Ga", 0.8333, 0.5, 0.4078], ["Ga", 0.0, 0.8333, 0.4078], ["Ga", 1.0, 0.3333, 0.4078], ["N", 0.0, 0.5, 0.3949], ["N", 0.1667, 0.8333, 0.3949], ["N", 0.0, 0.0, 0.3949], ["N", 0.1667, 0.3333, 0.3949], ["N", 0.3333, 0.6667, 0.3949], ["N", 0.3333, 0.1667, 0.3949], ["N", 0.5, 0.5, 0.3949], ["N", 0.6667, 0.8333, 0.3949], ["N", 0.5, 0.0, 0.3949], ["N", 0.6667, 0.3333, 0.3949], ["N", 0.8333, 0.6667, 0.3949], ["N", 0.8333, 0.1667, 0.3949], ["Ga", 0.0, 0.5, 0.3555], ["Ga", 0.1667, 0.8333, 0.3555], ["Ga", 0.0, 0.0, 0.3555], ["Ga", 0.1667, 0.3333, 0.3555], ["Ga", 0.3333, 0.6667, 0.3555], ["Ga", 0.3333, 0.1667, 0.3555], ["Ga", 0.5, 0.5, 0.3555], ["Ga", 0.6667, 0.8333, 0.3555], ["Ga", 0.5, 0.0, 0.3555], ["Ga", 0.6667, 0.3333, 0.3555], ["Ga", 0.8333, 0.6667, 0.3555], ["Ga", 0.8333, 0.1667, 0.3555], ["N", 0.1667, 0.6667, 0.3426], ["N", 0.3333, 1.0, 0.3426], ["N", 0.1667, 0.1667, 0.3426], ["N", 0.3333, 0.5, 0.3426], ["N", 0.5, 0.8333, 0.3426], ["N", 0.5, 0.3333, 0.3426], ["N", 0.6667, 0.6667, 0.3426], ["N", 0.8333, 1.0, 0.3426], ["N", 0.6667, 0.1667, 0.3426], ["N", 0.8333, 0.5, 0.3426], ["N", 0.0, 0.8333, 0.3426], ["N", 1.0, 0.3333, 0.3426], ["H", 0.3333, 1.0, 0.3221], ["H", 0.1667, 0.1667, 0.3221], ["H", 0.3333, 0.5, 0.3221], ["H", 0.5, 0.8333, 0.3221], ["H", 0.6667, 0.6667, 0.3221], ["H", 0.6667, 0.1667, 0.3221], ["H", 0.8333, 0.5, 0.3221], ["H", 0.0, 0.8333, 0.3221], ["H", 1.0, 0.3333, 0.3221], ["Ga", 0.0013, 0.4984, 0.9999], ["Ga", 0.1582, 0.8281, 0.9992], ["Ga", 0.0006, 0.9979, 0.0], ["Ga", 0.1684, 0.3294, 0.9988], ["Ga", 0.3346, 0.6727, 0.9999], ["Ga", 0.3325, 0.1586, 0.9971], ["Ga", 0.4963, 0.4963, 0.0076], ["Ga", 0.6667, 0.8352, 0.0018], ["Ga", 0.4998, 0.0007, 0.0009], ["Ga", 0.6686, 0.3359, 0.9989], ["Ga", 0.8336, 0.6656, 0.0012], ["Ga", 0.8383, 0.17, 0.9985], ["N", 0.166, 0.666, 0.0124], ["N", 0.3296, 0.993, 0.0124], ["N", 0.1703, 0.1636, 0.0122], ["N", 0.3316, 0.5028, 0.0125], ["N", 0.5005, 0.836, 0.0142], ["N", 0.4972, 0.3285, 0.0124], ["N", 0.6646, 0.6654, 0.0135], ["N", 0.8349, 0.0025, 0.0124], ["N", 0.6687, 0.1684, 0.0116], ["N", 0.8347, 0.4994, 0.013], ["N", 0.9977, 0.8321, 0.0145], ["N", 0.0044, 0.3329, 0.0129], ["Ga", 0.1661, 0.667, 0.0518], ["Ga", 0.3321, 0.9984, 0.0518], ["Ga", 0.1675, 0.1659, 0.0515], ["Ga", 0.3305, 0.5004, 0.0527], ["Ga", 0.4996, 0.8339, 0.0528], ["Ga", 0.4993, 0.3298, 0.0526], ["Ga", 0.6684, 0.6683, 0.0533], ["Ga", 0.8347, 0.0016, 0.0519], ["Ga", 0.6676, 0.1669, 0.0516], ["Ga", 0.834, 0.5, 0.0521], ["Ga", 0.0006, 0.8339, 0.0527], ["Ga", 0.0006, 0.3332, 0.0519], ["N", 0.0, 0.5, 0.0651], ["N", 0.1667, 0.8333, 0.0651], ["N", 0.0, 0.0, 0.0651], ["N", 0.1667, 0.3333, 0.0651], ["N", 0.3333, 0.6667, 0.0651], ["N", 0.3333, 0.1667, 0.0651], ["N", 0.5, 0.5, 0.0651], ["N", 0.6667, 0.8333, 0.0651], ["N", 0.5, 0.0, 0.0651], ["N", 0.6667, 0.3333, 0.0651], ["N", 0.8333, 0.6667, 0.0651], ["N", 0.8333, 0.1667, 0.0651], ["Ga", 0.0, 0.5, 0.1045], ["Ga", 0.1667, 0.8333, 0.1045], ["Ga", 0.0, 0.0, 0.1045], ["Ga", 0.1667, 0.3333, 0.1045], ["Ga", 0.3333, 0.6667, 0.1045], ["Ga", 0.3333, 0.1667, 0.1045], ["Ga", 0.5, 0.5, 0.1045], ["Ga", 0.6667, 0.8333, 0.1045], ["Ga", 0.5, 0.0, 0.1045], ["Ga", 0.6667, 0.3333, 0.1045], ["Ga", 0.8333, 0.6667, 0.1045], ["Ga", 0.8333, 0.1667, 0.1045], ["N", 0.1667, 0.6667, 0.1174], ["N", 0.3333, 1.0, 0.1174], ["N", 0.1667, 0.1667, 0.1174], ["N", 0.3333, 0.5, 0.1174], ["N", 0.5, 0.8333, 0.1174], ["N", 0.5, 0.3333, 0.1174], ["N", 0.6667, 0.6667, 0.1174], ["N", 0.8333, 1.0, 0.1174], ["N", 0.6667, 0.1667, 0.1174], ["N", 0.8333, 0.5, 0.1174], ["N", 0.0, 0.8333, 0.1174], ["N", 1.0, 0.3333, 0.1174], ["Ga", 0.1667, 0.6667, 0.1568], ["Ga", 0.3333, 1.0, 0.1568], ["Ga", 0.1667, 0.1667, 0.1568], ["Ga", 0.3333, 0.5, 0.1568], ["Ga", 0.5, 0.8333, 0.1568], ["Ga", 0.5, 0.3333, 0.1568], ["Ga", 0.6667, 0.6667, 0.1568], ["Ga", 0.8333, 1.0, 0.1568], ["Ga", 0.6667, 0.1667, 0.1568], ["Ga", 0.8333, 0.5, 0.1568], ["Ga", 0.0, 0.8333, 0.1568], ["Ga", 1.0, 0.3333, 0.1568], ["N", 0.0, 0.5, 0.1696], ["N", 0.1667, 0.8333, 0.1696], ["N", 0.0, 0.0, 0.1696], ["N", 0.1667, 0.3333, 0.1696], ["N", 0.3333, 0.6667, 0.1696], ["N", 0.3333, 0.1667, 0.1696], ["N", 0.5, 0.5, 0.1696], ["N", 0.6667, 0.8333, 0.1696], ["N", 0.5, 0.0, 0.1696], ["N", 0.6667, 0.3333, 0.1696], ["N", 0.8333, 0.6667, 0.1696], ["N", 0.8333, 0.1667, 0.1696], ["Ga", 0.0, 0.5, 0.209], ["Ga", 0.1667, 0.8333, 0.209], ["Ga", 0.0, 0.0, 0.209], ["Ga", 0.1667, 0.3333, 0.209], ["Ga", 0.3333, 0.6667, 0.209], ["Ga", 0.3333, 0.1667, 0.209], ["Ga", 0.5, 0.5, 0.209], ["Ga", 0.6667, 0.8333, 0.209], ["Ga", 0.5, 0.0, 0.209], ["Ga", 0.6667, 0.3333, 0.209], ["Ga", 0.8333, 0.6667, 0.209], ["Ga", 0.8333, 0.1667, 0.209], ["N", 0.1667, 0.6667, 0.2219], ["N", 0.3333, 1.0, 0.2219], ["N", 0.1667, 0.1667, 0.2219], ["N", 0.3333, 0.5, 0.2219], ["N", 0.5, 0.8333, 0.2219], ["N", 0.5, 0.3333, 0.2219], ["N", 0.6667, 0.6667, 0.2219], ["N", 0.8333, 1.0, 0.2219], ["N", 0.6667, 0.1667, 0.2219], ["N", 0.8333, 0.5, 0.2219], ["N", 0.0, 0.8333, 0.2219], ["N", 1.0, 0.3333, 0.2219], ["H", 0.3333, 1.0, 0.2424], ["H", 0.1667, 0.1667, 0.2424], ["H", 0.3333, 0.5, 0.2424], ["H", 0.5, 0.8333, 0.2424], ["H", 0.6667, 0.6667, 0.2424], ["H", 0.6667, 0.1667, 0.2424], ["H", 0.8333, 0.5, 0.2424], ["H", 0.0, 0.8333, 0.2424], ["H", 1.0, 0.3333, 0.2424], ["O", 0.8139, 0.6846, 0.6024], ["Sr", 0.338, 0.6323, 0.698], ["O", 0.2358, 0.287, 0.8168], ["O", 0.4592, 0.2716, 0.8599], ["O", 0.8724, 0.938, 0.8408], ["O", 0.4635, 0.4972, 0.6965], ["O", 0.7406, 0.9484, 0.887], ["O", 0.3721, 0.6662, 0.5998], ["O", 0.0684, 0.8122, 0.7146], ["O", 0.7239, 0.9757, 0.7223], ["O", 0.749, 0.6366, 0.705], ["O", 0.2092, 0.2366, 0.9122], ["O", 0.8583, 0.3837, 0.7833], ["Si", 0.4257, 0.0598, 0.9408], ["Sr", 0.9527, 0.3619, 0.8648], ["Sr", 0.9617, 0.0641, 0.9191], ["O", 0.5841, 0.4605, 0.819], ["O", 0.3367, 0.2128, 0.6041], ["Sr", 0.6433, 0.1332, 0.693], ["O", 0.9814, 0.4228, 0.6571], ["O", 0.3575, 0.7161, 0.9634], ["Sr", 0.1726, 0.6853, 0.9249], ["O", 0.0973, 0.4372, 0.7603], ["O", 0.8707, 0.199, 0.9619], ["Sr", 0.5393, 0.8399, 0.6318], ["Sr", 0.6678, 0.1265, 0.7885], ["Si", 0.6659, 0.1583, 0.6132], ["Sr", 0.5744, 0.6096, 0.7848], ["Sr", 0.8386, 0.5138, 0.6334], ["O", 0.2051, 0.3166, 0.9641], ["O", 0.3711, 0.6299, 0.6533], ["Si", 0.5904, 0.3455, 0.8386], ["Si", 0.2244, 0.4246, 0.8224], ["O", 0.2878, 0.9124, 0.7793], ["Si", 0.8308, 0.0332, 0.8588], ["O", 0.5755, 0.6882, 0.7343], ["O", 0.6432, 0.872, 0.7733], ["Sr", 0.9077, 0.864, 0.6839], ["O", 0.0718, 0.5881, 0.7006], ["Si", 0.8154, 0.8285, 0.6125], ["O", 0.6046, 0.6757, 0.8904], ["Sr", 0.1505, 0.106, 0.8506], ["O", 0.0668, 0.3564, 0.9257], ["Si", 0.9863, 0.3516, 0.7839], ["O", 0.7503, 0.1056, 0.8452], ["O", 0.1508, 0.3421, 0.6036], ["Sr", 0.2458, 0.6913, 0.8502], ["Si", 0.487, 0.2727, 0.7353], ["O", 0.8274, 0.6928, 0.9651], ["Sr", 0.9654, 0.2099, 0.7313], ["O", 0.1265, 0.9733, 0.8092], ["Sr", 0.2689, 0.6763, 0.7741], ["Sr", 0.9793, 0.2071, 0.6357], ["O", 0.0313, 0.7399, 0.6618], ["Sr", 0.5165, 0.0635, 0.8615], ["O", 0.1862, 0.8379, 0.603], ["O", 0.1218, 0.3782, 0.697], ["O", 0.5707, 0.2143, 0.8202], ["O", 0.9524, 0.8183, 0.9201], ["Si", 0.5065, 0.8392, 0.9517], ["Sr", 0.3638, 0.1887, 0.7926], ["O", 0.1015, 0.7983, 0.9634], ["O", 0.671, 0.1342, 0.6453], ["Sr", 0.2729, 0.2639, 0.6937], ["Si", 0.9732, 0.82, 0.9519], ["O", 0.8266, 0.3451, 0.9241], ["Si", 0.1153, 0.7498, 0.6891], ["O", 0.747, 0.4237, 0.8531], ["O", 0.9943, 0.9693, 0.9637], ["O", 0.0873, 0.0966, 0.6671], ["O", 0.9828, 0.5123, 0.6015], ["O", 0.8195, 0.6965, 0.7776], ["Si", 0.9413, 0.3451, 0.9449], ["O", 0.3221, 0.2177, 0.7424], ["O", 0.2241, 0.4533, 0.8548], ["Sr", 0.1819, 0.0083, 0.6299], ["O", 0.3712, 0.1291, 0.9628], ["Si", 0.6779, 0.342, 0.9314], ["O", 0.3564, 0.5032, 0.9261], ["O", 0.3279, 0.9342, 0.9223], ["O", 0.0527, 0.6062, 0.8828], ["O", 0.9641, 0.9672, 0.6027], ["Sr", 0.8466, 0.628, 0.8841], ["Si", 0.22, 0.3558, 0.9321], ["Sr", 0.3738, 0.4692, 0.6212], ["O", 0.4753, 0.8167, 0.8696], ["O", 0.5406, 0.1974, 0.7561], ["O", 0.5103, 0.9885, 0.9615], ["O", 0.5562, 0.1821, 0.9238], ["Si", 0.2045, 0.8804, 0.8083], ["O", 0.5275, 0.0199, 0.6013], ["Si", 0.0067, 0.4246, 0.6889], ["O", 0.8047, 0.1594, 0.6005], ["Sr", 0.8559, 0.5604, 0.8096], ["Sr", 0.6077, 0.6162, 0.9366], ["O", 0.1082, 0.7087, 0.8112], ["Sr", 0.8764, 0.588, 0.7386], ["Sr", 0.3156, 0.9632, 0.7314], ["O", 0.5799, 0.4485, 0.7393], ["O", 0.0634, 0.3974, 0.8142], ["O", 0.486, 0.2178, 0.7049], ["Sr", 0.8963, 0.9369, 0.7921], ["O", 0.3152, 0.9324, 0.8337], ["O", 0.2839, 0.8347, 0.6866], ["Sr", 0.4059, 0.4376, 0.88], ["O", 0.5294, 0.8251, 0.9206], ["O", 0.9188, 0.1823, 0.7793], ["Si", 0.6047, 0.8529, 0.7413], ["O", 0.7826, 0.8325, 0.6437], ["Sr", 0.1812, 0.6462, 0.6283], ["Si", 0.5832, 0.8099, 0.8896], ["O", 0.6354, 0.8295, 0.9655], ["O", 0.6843, 0.829, 0.5976], ["O", 0.339, 0.5679, 0.8075], ["O", 0.9759, 0.1512, 0.8731], ["O", 0.0085, 0.4856, 0.9632], ["O", 0.6726, 0.367, 0.9634], ["O", 0.4484, 0.8315, 0.7363], ["Si", 0.5936, 0.5694, 0.7162], ["O", 0.8643, 0.3247, 0.7062], ["O", 0.6691, 0.3031, 0.6036], ["O", 0.6664, 0.4592, 0.9149]]}, "definitions": "The barrier for holes is the channel's valence edge less the insulator's, and that for electrons is the insulator's conduction edge less the channel's. By our own rule, the glass's valence edge passes over one filled level for every 20 anions, which in oxides usually puts it 0.2 to 0.7 eV under the highest, and with nitrogen can put it further. Its conduction edge passes over up to as many empty levels that are spread over fewer than ten atoms.", "run_times": ["r²SCAN and HSE06 on the channel's crystal (4 atoms): 11 s on 16 vCPUs (Intel Xeon).", "melt, quench and vibrations of the glass with PET-MAD, 6 runs (108 atoms): 1,565 to 3,192 s each on 4 vCPUs (AMD EPYC).", "r²SCAN relaxation of the glass in the DFT code, 6 runs (108 atoms): 127 to 496 s each on 16 vCPUs (AMD EPYC, Intel Xeon).", "levels of the glass in the DFT code, once with HSE06 and twice with dielectric-dependent PBE0, 6 runs (108 atoms): 203 to 370 s each on 16 vCPUs (AMD EPYC, Intel Xeon).", "melt and quench of the insulator on the channel with PET-MAD, 10 runs (290 atoms): 1,551 to 13,207 s each on 16 vCPUs (AMD EPYC).", "r²SCAN relaxation of the stack in the DFT code, 10 runs (380 atoms): 434 to 940 s each on 16 vCPUs (AMD EPYC, Intel Xeon)."]}